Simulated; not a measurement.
{"step": "Zn(C2H5)(hfac)* → Zn(hfac)* + C2H5*", "abbreviations": {"hfac": "hexafluoroacetylacetonate, C5HO2F6"}, "face": "Rh(111)", "about": "Part of a network of reactions for the thermal atomic layer deposition of Rh on itself. The slab was cut from the crystal at rev-vdW-DF2's lattice (a = 3.811 Å), and is 6.6 Å thick, with its lowest 50% of atoms held. In rev-vdW-DF2's tests of this slab with Cl, CO and an adatom, a finer k-mesh than the energies' moved an energy of adsorption by up to 0.01 eV (0.6%), a wider cell (where the site was the same) by 0.04 eV (2.1%), and more held layers by 0.06 eV (3.0%), where the percentages are of those energies' mean size. The clean slab has no moment in rev-vdW-DF2, but r²SCAN+rVV10 has a magnetic state that is 3 meV an atom lower, which isn't used.", "method": "Plane-wave PAW DFT in our DFT code. rev-vdW-DF2 made the structures and vibrations, from starts that learned potentials proposed, and r²SCAN+rVV10, optB88-vdW and RPBE are single points on those structures. optB88-vdW is close kin to rev-vdW-DF2, so their agreement shows little, and RPBE has no dispersion, so it binds large fragments too weakly. A star marks what is adsorbed. Each fragment is alone in its cell on a clean face, where a film that grows is crowded and rough. Energies are electronic, with no zero-point energy unless they say so. The slab is Rh100, with its lowest 50 atoms held, in a cell of 1.57 nm² by 25 Å, with a dipole correction. Its k-mesh is 2×2 shifted for structures and 3×3 for energies, which are extrapolated from a Gaussian smearing of 0.2 eV. Each energy had a search for lower electronic states. rev-vdW-DF2's also tested for a magnet, and the other methods have spin only where it found one. Wavenumbers are with the slab held still, so by the reduced mass the stretch of a bond to one of its atoms is too low, by up to about half where that atom is much the lighter. Reactants and products are each at their lowest found, and apart, from runs that aren't among those timed here. Free molecules and solids were relaxed in rev-vdW-DF2 too, in cells and meshes of their own, and each method has one cutoff for them and the slab. Atoms count as bonded within 1.22 times the sum of their covalent radii plus 0.1 Å, and hollows of different stacking aren't told apart.", "search": "The learned potential PET-MAD began 36 scans and 80 guesses with the bonds half made, and refined the lowest, which it also tried at 24 other places. Another learned potential climbed from 32 copies of the lowest tops. DFT tried 1 of the lowest paths, and a lower one may exist. Moves between sites and conformers are taken to be faster than the step. One calculator jumped between all these structures, which is the likely cause of any warning on its trajectory's energy.", "known_errors": ["Against 15 barriers of small molecules on Ru, Rh, Ir and NiAl, derived from measurements (three are those of functionals that match molecular beams, one of them RPBE), the mean absolute error was 0.41 eV (46% of the mean size) in rev-vdW-DF2, 0.50 (55%) in r²SCAN+rVV10, 0.35 (39%) in optB88-vdW and 0.16 (18%) in RPBE. On average rev-vdW-DF2 put the 7 from the gas 0.56 eV (77%) too low, the 5 splittings on the surface 0.29 eV (31%) too low and the 3 recombinations 0.28 eV (22%) too high. In rev-vdW-DF2, 29 differences between them of over 0.2 eV (0.87 on average) were 58% off, and 86% had the right sign. So rev-vdW-DF2 missed our pass mark (0.2 eV and 25%, with differences under 50% off and 85% right in sign). RPBE met it. Trends between faces are barely tested. No measured case had a halogen, a precursor or a large ligand, or was on Mo or a silicide.", "In all 26 whole reactions that were checked against tabulated enthalpies (of metal halides, carbonyls and RuO₄), all four methods put the way from the gaseous precursor to the film too far uphill, by a mean 1.6 to 1.9 eV a molecule (47% to 57% of the mean size). Their spread doesn't show this error, and how it's shared among the steps is unknown.", "A random 162 steps were searched again on PET-MAD alone, about three times as hard and from another seed. In rev-vdW-DF2 its top was over 0.1 eV lower (about 14% of a typical barrier) in 24, and that much higher in 11. Only 10 of the lower ones were converged saddles that lead to the products, and those were at most 0.5 eV lower.", "As a test of the program alone, VASP made r²SCAN+rVV10 single points on the same structures for 1099 steps of smaller fragments without spin. Its barriers differed from our DFT code's by a mean 0.004 eV (0.6% of their mean size), and by at most 0.03."], "outcome": "The top is a saddle that was converged on DFT's forces, with a negative curvature along its mode. DFT relaxations from its two sides gave the structures before and after it. Those could stop at 0.05 eV/Å, so either may be a shelf and no true minimum.", "top_above_the_reactants_eV": {"rev-vdW-DF2": 0.13, "r²SCAN+rVV10": 0.12, "optB88-vdW": 0.14, "RPBE": 0.13, "range": "0.02 eV, 15% of their mean size (0.02 eV without RPBE)"}, "top_above_the_free_molecule_eV": {"rev-vdW-DF2": -2.44, "r²SCAN+rVV10": -3.26, "optB88-vdW": -2.52, "RPBE": 0.26, "range": "3.52 eV, 166% of their mean size (0.82 eV without RPBE)", "signs": "differ, but only by RPBE's"}, "reaction_energy_eV": {"rev-vdW-DF2": -0.1, "r²SCAN+rVV10": -0.11, "optB88-vdW": -0.07, "RPBE": 0.09, "range": "0.20 eV, of values near zero (0.04 eV without RPBE)", "signs": "differ, but only by RPBE's"}, "rates": {"about": "By transition-state theory, at kT/h over the highest in free energy of the top and the two sides, with no tunnelling, diffusion or count of equivalent paths. Where two fragments meet, a constant is per site, and is to be multiplied by both coverages. The adsorbate's atoms vibrate harmonically on a rigid slab, with imaginary modes and those under 50 cm⁻¹ raised to that, which understates the entropy of what is loosely bound.", "°C": [200, 300, 400], "forward": {"rev-vdW-DF2_zero_point_change_to_the_top_eV": -0.03, "rev-vdW-DF2_prefactor_over_the_top_at_300_°C_per_s": "2.8e+12", "log10_rate_constant_per_s": {"rev-vdW-DF2": [11.3, 11.5, 11.7], "r²SCAN+rVV10": [11.4, 11.6, 11.7], "optB88-vdW": [11.2, 11.4, 11.6], "RPBE": [11.4, 11.6, 11.7], "range": [0.2, 0.2, 0.1], "range_without_RPBE": [0.2, 0.2, 0.1]}}, "backward": {"rev-vdW-DF2_zero_point_change_to_the_top_eV": -0.01, "rev-vdW-DF2_prefactor_over_the_top_at_300_°C_per_s": "4.8e+12", "log10_rate_constant_per_s": {"rev-vdW-DF2": [10.3, 10.7, 11.0], "r²SCAN+rVV10": [10.3, 10.7, 11.0], "optB88-vdW": [10.6, 10.9, 11.2], "RPBE": [12.5, 12.5, 12.5], "range": [2.2, 1.8, 1.5], "range_without_RPBE": [0.3, 0.2, 0.2]}}, "from_the_gas": {"about": "Of an ideal gas that is trapped at every collision, and then either leaves or takes this step, on 15 sites a nm².", "collisions_per_site_and_s_at_10_Pa": [4700.0, 4200.0, 3900.0], "log10_chance_per_collision": {"rev-vdW-DF2": [0.0, 0.0, 0.0], "r²SCAN+rVV10": [0.0, 0.0, 0.0], "optB88-vdW": [0.0, 0.0, 0.0], "RPBE": [-9.7, -9.2, -8.9], "range": [9.7, 9.2, 8.9], "range_without_RPBE": [0.0, 0.0, 0.0]}}}, "in_rev-vdW-DF2": {"apart": {"Zn(C2H5)(hfac)*": "Zn to 2 Rh; O to 1 Rh (×2); C to 1 Rh (×3)", "Zn(hfac)*": "Zn to 3 Rh; O to 1 Rh (×2); C to 1 Rh (×3)", "C2H5*": "C to 1 Rh"}, "along_the_path": {"before": {"eV_against_the_top_on_the_structures_mesh": -0.03, "parting_Zn1–C2_Å": 2.3, "bonded": "Zn to 3 Rh; C to 1 Rh (×3); O to 1 Rh"}, "top": {"eV_against_the_top_on_the_structures_mesh": 0.0, "parting_Zn1–C2_Å": 2.62, "bonded": "Zn to 3 Rh; C to 1 Rh (×3); O to 1 Rh"}, "after": {"eV_against_the_top_on_the_structures_mesh": -0.06, "parting_Zn1–C2_Å": 3.05, "bonded": "Zn to 3 Rh; C to 2 Rh; H to 1 Rh; O to 1 Rh; C to 1 Rh (×2)"}}, "at_the_top": {"bonds_to_the_slab_Å": {"Zn1–Rh(s)": [2.53, 2.54, 2.56], "C2–Rh(s)": [2.14], "O9–Rh(s)": [2.13], "C10–Rh(s)": [2.13], "C11–Rh(s)": [2.21]}, "own_bonds_Å": {"C2–C5": 1.52, "Zn1–O9": 2.14, "O9–C10": 1.38, "C10–C11": 1.5, "C11–C13": 1.43, "Zn1–O14": 1.95, "C13–O14": 1.28, "C13–C15": 1.55, "C15–F16": 1.35, "C15–F17": 1.35, "C15–F18": 1.36, "C10–C19": 1.54, "C19–F20": 1.36, "C19–F21": 1.35, "C19–F22": 1.36}, "bader_charge_e": -0.39, "bader_charges_e": {"Zn1": 0.9, "C2": -0.16, "C5": 0.02, "O9": -1.01, "C10": 0.51, "C11": -0.1, "C13": 0.79, "O14": -1.11, "C15": 1.75, "F16": -0.61, "F17": -0.63, "F18": -0.64, "C19": 1.73, "F20": -0.62, "F21": -0.64, "F22": -0.64}, "work_function_eV": {"clean": 5.42, "with_it": 5.33}, "d_band_centre_of_the_bonded_atoms_when_clean_eV": -1.77, "largest_move_of_a_slab_atom_Å": 0.3, "wavenumbers_cm-1": "83i 38 41 44 53 60 61 65 83 97 106 123 144 168 184 205 210 228 233 254 271 327 345 370 397 422 454 481 500 503 550 564 588 615 651 686 729 778 822 852 895 922 964 988 1034 1050 1080 1096 1104 1132 1137 1165 1169 1211 1353 1364 1379 1397 1412 1443 2662 2832 2841 2927 2978 3008", "structure_Å": "Zn1 0.00 0.00 2.03; C2 0.24 2.59 2.27; H3 0.93 3.47 2.12; H4 0.85 1.95 2.95; C5 -1.03 3.06 2.97; H6 -1.55 3.85 2.39; H7 -0.79 3.50 3.96; H8 -1.76 2.25 3.12; O9 -1.94 -0.90 2.05; C10 -2.10 -2.27 2.08; C11 -0.85 -3.08 2.20; H12 -1.04 -4.15 2.38; C13 0.34 -2.61 2.84; O14 0.68 -1.42 3.17; C15 1.31 -3.66 3.44; F16 1.17 -3.67 4.78; F17 2.59 -3.37 3.16; F18 1.07 -4.93 3.00; C19 -3.14 -2.63 3.15; F20 -2.67 -2.29 4.38; F21 -4.31 -1.97 2.98; F22 -3.41 -3.96 3.18; Rh(s) -1.46 -0.54 0.00; Rh(s) 1.36 -0.56 -0.03; Rh(s) -0.02 1.83 0.29; Rh(s) -2.73 -2.86 0.13; Rh(s) -0.01 -2.93 0.16"}}, "notes": ["Whatever has over nine atoms other than H is in a wider cell than the rest. Each energy is taken against its own cell's clean slab.", "In RPBE the reactant lies above the free molecule at this structure, so that method's rates here mean little.", "No barrier was sought between the gas and its adsorbed state."], "run_times": ["a search for a fragment's poses with the learned potential PET-MAD (122 atoms): 1,113 s on 16 vCPUs (AMD EPYC).", "a search for a step's saddles with the learned potential PET-MAD (122 atoms): 5,408 s on 16 vCPUs (Intel Xeon).", "rev-vdW-DF2 search for a saddle and its ends in our DFT code, with the learned potential PET-MAD choosing the steps (122 atoms): 1,326 s on 16 vCPUs (Intel Xeon).", "rev-vdW-DF2 relaxation of a slab in our DFT code (100 atoms): 59 s on 16 vCPUs (AMD EPYC).", "rev-vdW-DF2 single point on a slab in our DFT code, with a search for lower electronic states, 2 runs (100 atoms): 37 to 712 s each on 16 vCPUs (AMD EPYC).", "r²SCAN+rVV10 single point on a slab in our DFT code, with a search for lower electronic states, 2 runs (100 to 122 atoms): 352 to 465 s each on 16 vCPUs (AMD EPYC).", "optB88-vdW single point on a slab in our DFT code, with a search for lower electronic states, 2 runs (100 to 122 atoms): 75 to 160 s each on 16 vCPUs (AMD EPYC).", "RPBE single point on a slab in our DFT code, with a search for lower electronic states, 2 runs (100 to 122 atoms): 57 to 181 s each on 16 vCPUs (AMD EPYC, Intel Xeon).", "searches for saddles and their ends with a learned potential, and not DFT (122 atoms): 37 s on one shared H100.", "a run of our DFT code that needed more memory (122 atoms): 1,836 s on 16 vCPUs (AMD EPYC).", "rev-vdW-DF2 single point on a slab in our DFT code, with a search for lower electronic states (122 atoms): 922 s on 32 vCPUs (Intel Xeon).", "rev-vdW-DF2 force constants of an adsorbate by finite differences in our DFT code, 4 runs (122 atoms): 1,497 to 2,948 s each on 16 vCPUs (AMD EPYC, Intel Xeon)."]}